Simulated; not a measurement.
{"formula": "CsTiSbO4", "space_group": "P2_1/m", "property": "refractive index and optical absorption", "method": {"name": "r²SCAN+rVV10 by independent particles, moved to HSE06's gap, without excitons, local fields, phonons or spin–orbit coupling", "program": "dft", "known_error": "In our tests on 54 crystals with direct gaps over 1.2 eV, it missed the refractive index measured below the gap by 3% on average, while Abbe numbers were about a quarter too high, and absorption near the edge was often only half the measured."}, "notes": ["If p, d or f levels of Sb form a band edge, spin–orbit coupling mixes them, which can brighten a weak or forbidden transition, though not one that parity forbids, and can shrink the spread between polarisations.", "The onsets share the error of HSE06's gap. In our tests on 35 oxides of early transition metals to which it gave over 4 eV, HSE06's gap was always wider than the measured one, mostly an edge of absorption, by 1.0 eV on average.", "Coordinates of k are in the reciprocal axes of the conventional cell.", "The remaining notes are on the crystal's structure and ground state.", "In a wide-gap oxide of Ti, V, Nb, Ta, Mo or W, the gap in r²SCAN+rVV10 is typically 0 to 15% below the measured edge of absorption, by our tests."], "caution": "The crystal's structure or ground state is in some doubt; see the notes after the results.", "values": {"refractive_index_at_long_wavelengths": 1.93, "electronic_permittivity": 3.74, "refractive_index_at_589_nm": 1.99, "refractive_index_at_589_nm_by_polarisation": {"at 11° from a": 1.92, "along b": 2.0, "at 44° from c": 2.04}, "birefringence_at_long_wavelengths": 0.098, "birefringence_at_589_nm": 0.113, "abbe_number": 23, "onset_of_direct_absorption_at_1_per_μm_eV": 4.42, "onset_above_band_gap_eV": 0.08, "onset_of_direct_absorption_at_10_per_μm_eV": 4.56, "direct_absorption_at_589_nm_per_μm": 0, "efficiency_of_an_ideal_solar_cell_0.5_μm_thick_by_direct_absorption_percent": 0.0}, "structure": {"cell": {"a": 6.815, "b": 6.085, "c": 7.806, "beta": 123.03}, "sites": [["Cs", "2e", 0.3278, 0.25, 0.5087], ["Ti", "2e", 0.6924, 0.25, 0.2612], ["Sb", "2e", 0.0744, 0.25, 0.8613], ["O", "2e", 0.3799, 0.25, 0.1478], ["O", "2e", 0.8, 0.25, 0.5257], ["O", "4f", 0.2031, 0.0026, 0.7917]], "relaxed_in": "r²SCAN+rVV10", "starting_structure": "a calculated one from the Alexandria database"}, "ground_state": {"method": "r²SCAN+rVV10", "program": "dft", "energy_above_hull_meV_per_atom": 56, "magnetic_order": "none"}, "notes_on_the_results": {"notes": ["Every transition is moved up by 0.77 eV, which makes the least direct gap 4.41 eV, as in HSE06. The band gap in HSE06 is 4.33 eV, and without phonons nothing is absorbed between the two.", "The transition across r²SCAN+rVV10's least direct gap, at a point near k = (0.5, 0.27, −0.5), is weak: its Kane energy 2|p|²/m is 0.74 eV, as a mean over polarisations. The first transition at that point whose mean Kane energy is 1 eV or more lies 0.62 eV higher.", "Some polarisation reaches 1 per μm at 4.41 eV, and at 4.58 eV all of them do, a spread of 0.17 eV. The first polarisation lies along b and the last at 11° from c, 90° apart.", "Up to 11 eV, the mean ε₂, smoothed by 0.1 eV, has peaks of 3.1 at 4.8 eV, 5.1 at 6.7 eV, 4.0 at 8.1 eV and 4.2 at 8.9 eV.", "The remaining notes are on the crystal's structure and ground state.", "The crystal's relaxation moved far from the starting structure."]}, "run_times": {"this_property": ["HSE06 single point with band energies (14 atoms, 3×3×3 k-mesh, bands at 10 k-points): 14 s on 16 vCPUs (AMD EPYC).", "r²SCAN+rVV10 single point with independent-particle optics (14 atoms, 64 k-points, 123 bands, k·p interpolation between the k-points): 1.7 min on 4 vCPUs (Intel Xeon).", "r²SCAN+rVV10 single point with independent-particle optics (14 atoms, 64 k-points, 1 k-point for the optics, 39 empty bands): 47 s on 4 vCPUs (Intel Xeon).", "Together these used 14 vCPU-minutes."]}}